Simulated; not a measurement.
{"formula": "Ti4IrGa", "space_group": "C2/m", "property": "Bader charges", "method": {"name": "r²SCAN, with Bader's analysis of the density", "program": "our DFT code", "known_error": "In our tests on over 100 crystals, our DFT code's and VASP's mean charges of an element differed by 0.01 e in the median, and by about 0.3 e at most, in perchlorates, where our DFT code's match a calculation with all the electrons."}, "notes": ["Sites are numbered by element in the order of the structure's list, and are given only where an element's atoms differ by 0.05 e or more.", "A Bader charge is not an oxidation state: in a salt it's usually smaller, and in an alloy it also counts how the atoms share the space.", "Our own script averages the atoms' charges, and gives any maximum of the density on a bond between two like atoms of a non-metal or metalloid to those atoms.", "Electrons between the atoms, as in an electride, count as an atom's unless the density has a maximum there.", "The values leave out spin–orbit coupling."], "structure": {"cell": {"a": 10.286, "b": 3.094, "c": 6.23, "beta": 107.56}, "sites": [["Ti", "4i", 0.3362, 0, 0.6735], ["Ti", "4i", 0.3388, 0, 0.1632], ["Ir", "2a", 0, 0, 0], ["Ga", "2c", 0, 0, 0.5]], "relaxed_in": "r²SCAN", "starting_structure": "a calculated one from the Alexandria database"}, "values": {"mean_charges_e": {"Ti": 0.81, "Ir": -2.07, "Ga": -1.05}, "charges_of_unlike_sites_e": {"Ti1": 0.7, "Ti2": 0.93}, "mean_basin_volumes_Å3": {"Ti": 12.6, "Ir": 24.1, "Ga": 19.5}, "electrons_outside_the_atoms_per_formula_unit": 0.13}, "ground_state": {"method": "r²SCAN", "program": "our DFT code", "energy_above_hull_meV_per_atom": 64, "magnetic_order": "none"}, "notes_on_the_results": {"notes": ["The density has maxima away from the nuclei, whose 0.13 electrons per formula unit belong to no atom."]}, "run_times": {"this_property": ["Our DFT code, r²SCAN single point with Bader charges (6 atoms, 972 k-points): 47 s on 4 vCPUs (AMD EPYC)."]}}